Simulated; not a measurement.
{"material": "amorphous Ge₃₇S₅₀Se₁₃", "family": "selector and phase-change alloys", "design": {"base": "S", "second": "Ge", "second_percent": 37, "third": "Se", "third_percent": 13, "fourth": null, "fourth_percent": 0}, "nominal_atomic_percent": {"Ge": 37.0, "S": 50.0, "Se": 13.0}, "method": "A learned potential (a NEP) cooled 6 melts of about 100 atoms (starting temperature 1200 K) at 0.7 K/ps, under 0.3 GPa, and another, PET-MAD, annealed them. r²SCAN+rVV10 then relaxed each glass's atoms and volume at 0 K. The melts were cooled under a load, which was chosen to bring six trial glasses near their measured densities. So fast a quench leaves more disorder than a real glass has, and the composition may really crystallise or unmix. VASP then calculated the cells in r²SCAN+rVV10 at one k-point, without spin. A cell counts as relaxed if no force is over 0.15 eV/Å. A learned potential proposes how the ions follow a strain or a field, and directions in which it slides are pinned. That can leave one cell's modulus a fifth too high. The moduli are Voigt's averages, an upper bound. Neighbours are counted within 0.4 Å of the sum of their covalent radii but not across four-membered rings, and their means are over the atoms. The mean bond length averages each kind of bond's median. The formation energy is from the elements' crystals and molecules, whose runs had their own cutoff and k-meshes, with no correction. The electrons' responses are plain r²SCAN's. The spectrum is of independent electrons on a finer mesh, with the empty bands raised by HSE06's shift. Tauc's line is fitted where α is 100,000 to 400,000 per cm. The index is at 1550 nm, from that spectrum alone. The index leaves out the defects' absorption, below the Tauc gap or under 0.25 eV in r²SCAN. A nearly gapless cell's index can be a fifth from the others'.", "check_against_measurements": {"summary": "Against measurements on chalcogenide films and glasses, this method's mean error, and its root-mean-square error in a change, were: density 3% low and 4% (32 cases, and 1 with no value); Young's modulus 14% low and 20% (32 cases); index 7% high and 11% (18 cases); dielectric constant κ 4% high and 24% (8 cases, and 2 with no value); Tauc gap 22% low and 29% (27 cases). Over amorphous materials of all sorts, they were 1% high and 2% for 50 bond lengths, and 1% high and 13% for 53 coordination numbers. Between like materials the Tauc gap did no better than predicting no change. There were too few cases to judge dielectric constant κ. No formation energy or thermal conductivity was compared.", "properties": {"density": {"bar": "met", "least_change_taken_as_resolved": "10%"}, "Young's modulus": {"bar": "missed, with an error in a change of 20%, against a bar of 13% and 44% for predicting no change", "least_change_taken_as_resolved": "22%"}, "refractive index": {"bar": "missed, with an error in a change of 11%, against a bar of 3.5% and 22% for predicting no change", "least_change_taken_as_resolved": "13%"}, "mean bond length": {"bar": "missed, with an error in a change of 2.7% among films, against a bar of 2% and 22% for predicting no change", "least_change_taken_as_resolved": "4%"}, "mean coordination number": {"bar": "missed, with an error in a change of 13% (15% among films), against a bar of 10% and 69% for predicting no change", "least_change_taken_as_resolved": "17%"}}, "failed": {"Tauc gap, between like materials": "an error in a change of 29%, against a bar of 9% and 24% for predicting no change"}}, "remarks": ["Tauc's line is fitted to the cells' mean r²SCAN spectrum of independent electrons, raised by that much, where α is 100,000 to 400,000 cm⁻¹."], "density_g_per_cm3": {"mean": 3.29, "standard_error": 0.029, "cells": 6}, "youngs_modulus_gpa": {"mean": 21.985, "standard_error": 0.872, "cells": 6}, "refractive_index": {"mean": 2.318, "standard_error": 0.012, "cells": 4}, "static_dielectric_constant": {"mean": 8.482, "standard_error": 0.28, "cells": 4}, "tauc_gap_ev": {"mean": 2.055, "standard_error": 0.083, "cells": 4}, "mean_coordination": {"mean": 2.703, "standard_error": 0.01, "cells": 6}, "mean_bond_length_angstrom": {"mean": 2.277, "standard_error": 0.002, "cells": 6}, "formation_energy_ev_per_atom": {"mean": -0.255, "standard_error": 0.002, "cells": 6}, "reuss_lower_bound_on_youngs_modulus_gpa": 18.988, "neighbours": {"Ge": {"Ge": {"number": 0.198, "median_distance_angstrom": 2.512}, "S": {"number": 2.815, "median_distance_angstrom": 2.243}, "Se": {"number": 0.739, "median_distance_angstrom": 2.374}}, "S": {"Ge": {"number": 2.083, "median_distance_angstrom": 2.243}}, "Se": {"Ge": {"number": 2.103, "median_distance_angstrom": 2.374}}}, "spectrum": {"note": "Near and below the gap it includes the defect states that so fast a quench leaves.", "photon_energy_ev": [1.1, 1.6, 2.1, 2.6, 3.1, 3.6, 4.1, 4.6, 5.1], "epsilon_2": [0.0, 0.098, 0.235, 0.852, 1.931, 3.383, 4.383, 5.134, 6.106]}, "notes_on_the_results": {"remarks": ["HSE06's highest filled and lowest empty levels at Γ, which may be a defect's, lie 1.84, 1.31, 1.61, 2.04 eV apart in the cells. It puts the six levels on each side of the gap 0.59 eV further apart, on average, than r²SCAN does.", "The cells' own indices are 2.333, 2.340, 2.309, 2.289, and those cells' mean density is 3.260 g/cm³."]}, "run_times": ["melt and quench on a learned NEP in LAMMPS, and an anneal on PET-MAD-S 1.6, 6 runs (100 atoms): 1,363 to 1,532 s each on 4 vCPUs (AMD EPYC).", "r²SCAN+rVV10 relaxation in VASP, 6 runs (100 atoms): 453 to 2,071 s each on 16 vCPUs (AMD EPYC).", "r²SCAN response to a field in VASP, 4 runs (100 atoms): 1,258 to 2,310 s each on 16 vCPUs (AMD EPYC, Intel Xeon).", "r²SCAN+rVV10 force constants in VASP, 4 runs (100 atoms): 515 to 964 s each on 16 vCPUs (AMD EPYC).", "r²SCAN+rVV10 elastic constants in VASP, 6 runs (100 atoms): 658 to 1,101 s each on 16 vCPUs (AMD EPYC, Intel Xeon).", "HSE06 levels in VASP, 4 runs (100 atoms): 191 to 275 s each on 16 vCPUs (AMD EPYC).", "r²SCAN optical spectrum in VASP, 4 runs (100 atoms): 461 to 947 s each on 16 vCPUs (AMD EPYC)."]}